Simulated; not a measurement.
{"material": "Ge/Hg₀.₄₃₇₅Zn₀.₄₃₇₅Cd₀.₁₂₅S on Ge(110)", "family": "junctions between semiconductors of different families", "design": {"substrate": "Ge", "face": "110", "first": "Ge", "second": "Hg0.4375Zn0.4375Cd0.125S"}, "junction": "Ge/Hg₀.₄₃₇₅Zn₀.₄₃₇₅Cd₀.₁₂₅S on Ge(110)", "substrate": "Ge", "face": "110", "method": "VASP. Each layer is strained to the substrate's lattice and relaxed in r²SCAN+rVV10. Its band edges are HSE06's, plus the shift that spin–orbit coupling gives the valence edge in r²SCAN. A superlattice of the two, relaxed in r²SCAN, lines them up. An alloy's conduction edge is the centre of its lowest unfolded valley. Its valence edge comes from the centre of its cell's three top levels, split again by the standard three-band formula, with its parents' calculated splitting under this strain and the cell's own strength of spin–orbit coupling.", "check_against_measurements": {"summary": "Against 14 measured junctions between families, the barrier for holes missed by 0.38 eV on average and by up to 0.75. Ten have germanium or its tin alloy as one side, six of them from one laboratory, and all ten steps came out too large in size. Only two join a III–V to a II–VI, and both came out about 0.2 eV too small. The other two, with silicon and copper chloride, came out 0.6 eV too small, and silicon-rich layers were left out of these rules after that was seen. Ten were measured on (001), where the offset depends on the interface's make-up, and all were calculated on (110). Barriers for electrons missed by 0.34 on average, their changes were no better than predicting none, and the gaps weren't scored.", "properties": {"barrier for holes": {"bar": "missed, with values 0.38 eV off on average against a bar of 0.34, though its error in a change is 0.17 where predicting no change has 0.49", "least_change_taken_as_resolved": "0.65 eV"}}, "failed": {"barrier for electrons": "an error in a change of 0.34 eV, against a bar of 0.17 and 0.33 for predicting no change"}}, "limits": "The atoms are at rest and the interfaces abrupt. Each layer is taken as coherent and uniform, whether or not it could be grown so. This method's gaps are mostly too small, by up to about 0.3 eV in cubic III–V compounds, 0.5 in cubic II–VI ones and 0.9 in ZnO, so it can close a narrow gap that is really open. Real interfaces between families mix and dope each other, which is left out. Against the centre of the top levels in cells of 256 atoms, in r²SCAN without spin–orbit coupling, an alloy's valence edge was mostly within 0.04 eV, but up to 0.12 too low in alloys of very unlike anions, whose highest, partly localised level lay up to 0.18 above it. The small cell also mixes the valleys, so the conduction edge can lie 0.3 eV above the cell's lowest level, and is then uncertain by about 0.1.", "definition": "A barrier is the step in energy that a carrier meets in passing from the first layer into the second, as the mean of the superlattice's two interfaces. For electrons it is the second layer's conduction edge less the first's, and for holes the first layer's valence edge less the second's.", "barriers_eV": {"HSE06": {"electrons": -0.512, "holes": 1.344}, "HSE06 with spin–orbit coupling": {"electrons": -0.512, "holes": 1.425}}, "alignment_as_calculated": "of type II, with electrons in the second layer and holes in the first, whose edges lie 0.20 eV apart (within the method's error of touching), though its smaller barrier is near enough to zero for the method's error to change the type", "first_layer": {"material": "Ge", "cell": "four atoms", "unstrained_a_by_Vegards_law_A": 5.65, "mean_strain_in_plane_percent": 0.0, "strain_along_growth_axis_percent": -0.0, "mean_tensile_stress_in_plane_GPa": -0.1, "mean_bond_lengths_A": {"Ge–Ge": 2.447}, "band_gap_eV": {"HSE06": 0.812, "HSE06 with spin–orbit coupling": 0.716}, "HSE06_valleys_above_conduction_edge_eV": {"L": [-0.0, -0.0, 0.0, 0.0], "Γ": [0.09], "Δ": [0.24, 0.24, 0.24], "X": [0.44, 0.44, 0.44]}, "r2SCAN_splitting_of_top_two_valence_bands_eV": 0.0, "structure_before_relaxing": {"cell_A": [[3.995, 0.0, 0.0], [0.0, 5.65, 0.0], [0.0, 0.0, 3.995]], "symbols": ["Ge", "Ge", "Ge", "Ge"], "positions_A": [[0.0, 0.0, 0.999], [0.0, 1.412, 2.996], [1.998, 2.825, 2.996], [1.998, 4.238, 0.999]]}, "structure_after_relaxing": {"cell_A": [[3.995, 0.0, 0.0], [0.0, 5.65, 0.0], [0.0, 0.0, 3.995]], "symbols": ["Ge", "Ge", "Ge", "Ge"], "positions_A": [[0.0, 0.0, 0.999], [0.0, 1.412, 2.996], [1.998, 2.825, 2.996], [1.998, 4.238, 0.999]]}}, "second_layer": {"material": "Hg0.4375Zn0.4375Cd0.125S", "cell": "one special quasirandom structure of 32 atoms", "unstrained_a_by_Vegards_law_A": 5.668, "mean_strain_in_plane_percent": -0.32, "strain_along_growth_axis_percent": -0.17, "mean_tensile_stress_in_plane_GPa": -0.3, "mean_bond_lengths_A": {"Cd–S": 2.518, "Hg–S": 2.547, "Zn–S": 2.341}, "band_gap_eV": {"HSE06": 1.644, "HSE06 with spin–orbit coupling": 1.63}, "HSE06_valleys_above_conduction_edge_eV": {"Γ": [0.0], "L": [1.66, 1.64, 1.71, 1.65], "X": [2.54, 2.52, 2.4], "Δ": [2.6, 2.59, 2.44]}, "splitting_of_top_two_valence_bands_from_its_parents_under_this_strain_eV": 0.014, "small_cells_own_highest_level_above_the_valence_edge_eV": 0.034, "structure_before_relaxing": {"cell_A": [[7.99, 0.0, 0.0], [0.0, 11.3, 0.0], [0.0, 0.0, 8.031]], "symbols": ["Hg", "S", "Hg", "S", "Zn", "S", "Hg", "S", "Hg", "S", "Cd", "S", "Hg", "S", "Hg", "S", "Zn", "S", "Zn", "S", "Zn", "S", "Hg", "S", "Cd", "S", "Zn", "S", "Zn", "S", "Zn", "S"], "positions_A": [[0.0, 0.0, 1.004], [0.0, 1.412, 3.012], [1.998, 2.825, 3.012], [1.998, 4.238, 1.004], [0.0, 0.0, 5.019], [0.0, 1.412, 7.027], [1.998, 2.825, 7.027], [1.998, 4.238, 5.019], [0.0, 5.65, 1.004], [0.0, 7.062, 3.012], [1.998, 8.475, 3.012], [1.998, 9.888, 1.004], [0.0, 5.65, 5.019], [0.0, 7.062, 7.027], [1.998, 8.475, 7.027], [1.998, 9.888, 5.019], [3.995, 0.0, 1.004], [3.995, 1.412, 3.012], [5.993, 2.825, 3.012], [5.993, 4.238, 1.004], [3.995, 0.0, 5.019], [3.995, 1.412, 7.027], [5.993, 2.825, 7.027], [5.993, 4.238, 5.019], [3.995, 5.65, 1.004], [3.995, 7.062, 3.012], [5.993, 8.475, 3.012], [5.993, 9.888, 1.004], [3.995, 5.65, 5.019], [3.995, 7.062, 7.027], [5.993, 8.475, 7.027], [5.993, 9.888, 5.019]]}, "structure_after_relaxing": {"cell_A": [[7.99, 0.0, 0.0], [0.0, 11.3, 0.0], [0.0, 0.0, 8.002]], "symbols": ["Hg", "S", "Hg", "S", "Zn", "S", "Hg", "S", "Hg", "S", "Cd", "S", "Hg", "S", "Hg", "S", "Zn", "S", "Zn", "S", "Zn", "S", "Hg", "S", "Cd", "S", "Zn", "S", "Zn", "S", "Zn", "S"], "positions_A": [[-0.108, -0.043, 1.051], [-0.128, 1.401, 3.161], [2.066, 2.705, 3.035], [1.995, 4.242, 0.995], [-0.077, -0.043, 5.0], [-0.013, 1.291, 6.884], [2.072, 2.736, 6.941], [2.139, 4.386, 4.989], [-0.083, 5.694, 1.017], [-0.132, 7.274, 3.006], [2.036, 8.527, 3.041], [2.117, 10.004, 1.019], [-0.054, 5.653, 4.98], [-0.116, 7.231, 6.994], [2.077, 8.542, 6.937], [1.993, 10.146, 4.961], [4.056, -0.046, 1.025], [4.151, 1.244, 3.008], [5.959, 2.728, 3.051], [5.961, 4.067, 1.151], [4.057, -0.043, 4.993], [4.04, 1.141, 7.008], [5.956, 2.824, 6.958], [5.843, 4.213, 4.855], [4.041, 5.709, 1.015], [4.11, 7.111, 3.121], [5.936, 8.561, 3.047], [5.833, 9.74, 0.998], [4.054, 5.708, 4.971], [4.156, 7.058, 6.873], [5.963, 8.547, 6.951], [5.984, 9.892, 5.002]]}}, "superlattice_before_relaxing": {"cell_A": [[7.99, 0.0, 0.0], [0.0, 11.3, 0.0], [0.0, 0.0, 31.985]], "symbols": ["Ge", "Ge", "Ge", "Ge", "Ge", "Ge", "Ge", "Ge", "Ge", "Ge", "Ge", "Ge", "Ge", "Ge", "Ge", "Ge", "Ge", "Ge", "Ge", "Ge", "Ge", "Ge", "Ge", "Ge", "Ge", "Ge", "Ge", "Ge", "Ge", "Ge", "Ge", "Ge", "Ge", "Ge", "Ge", "Ge", "Ge", "Ge", "Ge", "Ge", "Ge", "Ge", "Ge", "Ge", "Ge", "Ge", "Ge", "Ge", "Ge", "Ge", "Ge", "Ge", "Ge", "Ge", "Ge", "Ge", "Ge", "Ge", "Ge", "Ge", "Ge", "Ge", "Ge", "Ge", "Hg", "S", "Hg", "S", "Zn", "S", "Hg", "S", "Hg", "S", "Cd", "S", "Hg", "S", "Hg", "S", "Zn", "S", "Zn", "S", "Zn", "S", "Hg", "S", "Cd", "S", "Zn", "S", "Zn", "S", "Zn", "S", "Hg", "S", "Hg", "S", "Zn", "S", "Hg", "S", "Hg", "S", "Cd", "S", "Hg", "S", "Hg", "S", "Zn", "S", "Zn", "S", "Zn", "S", "Hg", "S", "Cd", "S", "Zn", "S", "Zn", "S", "Zn", "S"], "positions_A": [[7.99, 0.0, 0.999], [7.99, 1.412, 2.996], [1.998, 2.825, 2.996], [1.998, 4.238, 0.999], [7.99, 0.0, 4.994], [7.99, 1.412, 6.992], [1.998, 2.825, 6.992], [1.998, 4.238, 4.994], [7.99, 0.0, 8.989], [7.99, 1.412, 10.987], [1.998, 2.825, 10.987], [1.998, 4.238, 8.989], [7.99, 0.0, 12.984], [7.99, 1.412, 14.982], [1.998, 2.825, 14.982], [1.998, 4.238, 12.984], [7.99, 5.65, 0.999], [7.99, 7.062, 2.996], [1.998, 8.475, 2.996], [1.998, 9.888, 0.999], [7.99, 5.65, 4.994], [7.99, 7.062, 6.992], [1.998, 8.475, 6.992], [1.998, 9.888, 4.994], [7.99, 5.65, 8.989], [7.99, 7.062, 10.987], [1.998, 8.475, 10.987], [1.998, 9.888, 8.989], [7.99, 5.65, 12.984], [7.99, 7.062, 14.982], [1.998, 8.475, 14.982], [1.998, 9.888, 12.984], [3.995, 0.0, 0.999], [3.995, 1.412, 2.996], [5.993, 2.825, 2.996], [5.993, 4.238, 0.999], [3.995, 0.0, 4.994], [3.995, 1.412, 6.992], [5.993, 2.825, 6.992], [5.993, 4.238, 4.994], [3.995, 0.0, 8.989], [3.995, 1.412, 10.987], [5.993, 2.825, 10.987], [5.993, 4.238, 8.989], [3.995, 0.0, 12.984], [3.995, 1.412, 14.982], [5.993, 2.825, 14.982], [5.993, 4.238, 12.984], [3.995, 5.65, 0.999], [3.995, 7.062, 2.996], [5.993, 8.475, 2.996], [5.993, 9.888, 0.999], [3.995, 5.65, 4.994], [3.995, 7.062, 6.992], [5.993, 8.475, 6.992], [5.993, 9.888, 4.994], [3.995, 5.65, 8.989], [3.995, 7.062, 10.987], [5.993, 8.475, 10.987], [5.993, 9.888, 8.989], [3.995, 5.65, 12.984], [3.995, 7.062, 14.982], [5.993, 8.475, 14.982], [5.993, 9.888, 12.984], [7.882, 11.257, 17.031], [7.862, 1.401, 19.141], [2.066, 2.705, 19.016], [1.995, 4.242, 16.976], [7.914, 11.257, 20.98], [7.977, 1.291, 22.864], [2.072, 2.736, 22.922], [2.139, 4.386, 20.97], [7.908, 5.694, 16.997], [7.859, 7.274, 18.986], [2.036, 8.527, 19.022], [2.117, 10.004, 16.999], [7.936, 5.653, 20.961], [7.875, 7.231, 22.975], [2.077, 8.542, 22.918], [1.993, 10.146, 20.941], [4.056, 11.254, 17.006], [4.151, 1.244, 18.988], [5.959, 2.728, 19.031], [5.961, 4.067, 17.132], [4.057, 11.257, 20.973], [4.04, 1.141, 22.989], [5.956, 2.824, 22.938], [5.843, 4.213, 20.835], [4.041, 5.709, 16.995], [4.11, 7.111, 19.101], [5.936, 8.561, 19.028], [5.833, 9.74, 16.979], [4.054, 5.708, 20.951], [4.156, 7.058, 22.854], [5.963, 8.547, 22.931], [5.984, 9.892, 20.982], [7.882, 11.257, 25.033], [7.862, 1.401, 27.144], [2.066, 2.705, 27.018], [1.995, 4.242, 24.978], [7.914, 11.257, 28.983], [7.977, 1.291, 30.867], [2.072, 2.736, 30.924], [2.139, 4.386, 28.972], [7.908, 5.694, 25.0], [7.859, 7.274, 26.989], [2.036, 8.527, 27.024], [2.117, 10.004, 25.001], [7.936, 5.653, 28.963], [7.875, 7.231, 30.977], [2.077, 8.542, 30.92], [1.993, 10.146, 28.944], [4.056, 11.254, 25.008], [4.151, 1.244, 26.991], [5.959, 2.728, 27.034], [5.961, 4.067, 25.134], [4.057, 11.257, 28.976], [4.04, 1.141, 30.991], [5.956, 2.824, 30.94], [5.843, 4.213, 28.838], [4.041, 5.709, 24.998], [4.11, 7.111, 27.103], [5.936, 8.561, 27.03], [5.833, 9.74, 24.981], [4.054, 5.708, 28.953], [4.156, 7.058, 30.856], [5.963, 8.547, 30.934], [5.984, 9.892, 28.984]]}, "superlattice_after_relaxing": {"cell_A": [[7.99, 0.0, 0.0], [0.0, 11.3, 0.0], [0.0, 0.0, 31.985]], "symbols": ["Ge", "Ge", "Ge", "Ge", "Ge", "Ge", "Ge", "Ge", "Ge", "Ge", "Ge", "Ge", "Ge", "Ge", "Ge", "Ge", "Ge", "Ge", "Ge", "Ge", "Ge", "Ge", "Ge", "Ge", "Ge", "Ge", "Ge", "Ge", "Ge", "Ge", "Ge", "Ge", "Ge", "Ge", "Ge", "Ge", "Ge", "Ge", "Ge", "Ge", "Ge", "Ge", "Ge", "Ge", "Ge", "Ge", "Ge", "Ge", "Ge", "Ge", "Ge", "Ge", "Ge", "Ge", "Ge", "Ge", "Ge", "Ge", "Ge", "Ge", "Ge", "Ge", "Ge", "Ge", "Hg", "S", "Hg", "S", "Zn", "S", "Hg", "S", "Hg", "S", "Cd", "S", "Hg", "S", "Hg", "S", "Zn", "S", "Zn", "S", "Zn", "S", "Hg", "S", "Cd", "S", "Zn", "S", "Zn", "S", "Zn", "S", "Hg", "S", "Hg", "S", "Zn", "S", "Hg", "S", "Hg", "S", "Cd", "S", "Hg", "S", "Hg", "S", "Zn", "S", "Zn", "S", "Zn", "S", "Hg", "S", "Cd", "S", "Zn", "S", "Zn", "S", "Zn", "S"], "positions_A": [[7.914, 0.082, 0.98], [7.966, 1.647, 2.909], [1.982, 3.064, 3.018], [1.977, 4.479, 1.041], [7.979, 0.245, 4.938], [7.976, 1.652, 6.948], [1.986, 3.057, 7.023], [1.982, 4.454, 5.025], [7.977, 0.238, 8.942], [7.984, 1.649, 10.935], [1.989, 3.068, 11.013], [1.986, 4.481, 9.01], [7.994, 0.218, 12.905], [8.003, 1.641, 14.857], [2.073, 2.929, 14.952], [2.018, 4.48, 13.026], [7.957, 5.855, 1.034], [7.968, 7.327, 2.997], [1.986, 8.711, 3.087], [1.987, 10.107, 1.124], [7.98, 5.875, 4.974], [7.979, 7.309, 6.96], [1.988, 8.719, 7.03], [1.987, 10.136, 5.049], [7.977, 5.89, 8.948], [7.985, 7.285, 10.944], [1.989, 8.701, 11.003], [1.986, 10.131, 9.02], [7.996, 5.886, 12.94], [8.002, 7.334, 14.888], [2.069, 8.644, 14.93], [2.017, 10.137, 12.986], [4.041, 0.091, 0.987], [3.994, 1.66, 2.913], [5.983, 3.066, 3.073], [5.987, 4.44, 1.085], [3.979, 0.251, 4.943], [3.983, 1.646, 6.966], [5.978, 3.058, 7.037], [5.978, 4.475, 5.054], [3.988, 0.239, 8.974], [3.992, 1.665, 10.966], [5.993, 3.07, 11.038], [5.984, 4.476, 9.027], [3.991, 0.269, 12.964], [4.012, 1.437, 15.103], [5.944, 2.919, 14.955], [5.975, 4.498, 13.049], [4.003, 5.833, 0.995], [3.992, 7.325, 2.96], [5.979, 8.74, 3.003], [5.97, 9.898, 0.862], [3.975, 5.874, 4.949], [3.98, 7.3, 6.95], [5.977, 8.718, 6.995], [5.977, 10.139, 5.0], [3.987, 5.887, 8.951], [3.991, 7.302, 10.938], [5.991, 8.704, 11.017], [5.983, 10.121, 9.008], [3.992, 5.916, 12.937], [4.005, 7.171, 15.011], [5.945, 8.632, 14.961], [5.973, 10.149, 13.013], [7.888, 11.426, 16.815], [7.847, 1.136, 19.209], [2.033, 2.408, 19.034], [1.981, 4.011, 16.979], [7.928, 10.989, 21.025], [8.0, 1.03, 22.9], [2.085, 2.497, 22.901], [2.158, 4.139, 20.941], [7.906, 5.683, 16.735], [7.869, 6.999, 18.99], [2.021, 8.284, 18.946], [2.1, 9.827, 16.907], [7.962, 5.416, 20.977], [7.883, 6.966, 23.0], [2.078, 8.286, 22.882], [2.008, 9.881, 20.897], [4.054, 11.179, 16.978], [4.148, 1.006, 19.047], [5.965, 2.473, 19.006], [6.011, 3.873, 17.078], [4.069, 10.998, 21.006], [4.055, 0.899, 22.996], [5.989, 2.576, 22.882], [5.857, 3.982, 20.79], [4.048, 5.549, 16.998], [4.111, 6.889, 19.153], [5.969, 8.293, 19.058], [5.89, 9.664, 17.058], [4.07, 5.471, 20.988], [4.16, 6.798, 22.896], [5.97, 8.279, 22.939], [5.994, 9.636, 21.002], [7.914, 11.008, 25.083], [7.869, 1.153, 27.185], [2.084, 2.435, 26.991], [2.005, 3.989, 24.964], [7.929, 10.996, 29.014], [7.974, 1.116, 30.904], [2.023, 2.805, 31.188], [2.152, 4.113, 28.917], [7.927, 5.455, 25.054], [7.87, 7.012, 27.049], [2.047, 8.267, 27.018], [2.133, 9.729, 24.983], [7.935, 5.3, 28.967], [7.885, 6.962, 31.007], [2.071, 8.564, 31.172], [1.991, 9.878, 28.931], [4.071, 10.984, 24.993], [4.162, 0.978, 26.965], [5.961, 2.47, 26.987], [5.983, 3.807, 25.093], [4.037, 10.996, 28.945], [4.001, 1.083, 30.884], [5.97, 2.853, 31.162], [5.834, 3.922, 28.796], [4.056, 5.444, 25.05], [4.129, 6.867, 27.144], [5.958, 8.307, 27.002], [5.86, 9.489, 24.972], [4.062, 5.408, 28.955], [4.112, 6.85, 30.884], [5.968, 8.374, 30.943], [5.984, 9.645, 28.947]]}, "run_times": ["r²SCAN+rVV10 relaxation of a strained layer in VASP, 2 runs (4 to 32 atoms): 65 to 1,853 s each on 16 vCPUs (Intel Xeon).", "r²SCAN and HSE06 levels of a strained layer in VASP, 2 runs (4 to 32 atoms): 246 to 1,906 s each on 16 vCPUs (AMD EPYC, Intel Xeon).", "r²SCAN levels of a strained layer, without and with spin–orbit coupling, in VASP, 2 runs (4 to 32 atoms): 62 to 1,281 s each on 16 vCPUs (AMD EPYC, Intel Xeon).", "r²SCAN relaxation of the superlattice in VASP (128 atoms): 3,145 s on 60 vCPUs (Intel Xeon)."]}